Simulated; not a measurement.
{"formula": "SrCaAuZn", "space_group": "Amm2", "property": "orbital make-up of the electronic states", "method": {"name": "r²SCAN, with Löwdin's projections of the states", "program": "our DFT code", "known_error": "In our tests on 61 crystals, our DFT code and VASP agreed within 0.05 eV on a centre and 1 point on a share nine times in ten, but another choice of orbitals often changes a share by 10 to 60% of itself, and typically moves a centre by 0.1 eV, or by 0.3 for an early metal's d and 0.7 for a metal's p."}, "notes": ["Our DFT code projects the states on free atoms' orbitals, made orthogonal by Löwdin's method, and our own script averages over energy, so counts and shares are approximate.", "A shell's centre is the mean energy of the middle 80% of its filled states, over all its element's atoms, and its marks are the means around their 10% and 90% points. Its count includes its share of the bonds, so a formally empty shell has one too.", "In our tests against measurement (in arXiv:1505.05245 and arXiv:2007.11150), r²SCAN put the d states of Zn and Cd 1.6 to 3.2 eV too high.", "Energies are from the Fermi level, and states are counted down to −12 eV, or −17 for Zn 3d. A shell may have gaps between its marks, so its centre is a mean and needn't be a level. Weight in a distant band can pull a mark far out, and the centre too.", "Densities of states are of both spins, and are converged to about 5%, except beside narrow peaks and in dips. Those at the Fermi level are averaged over about 0.1 eV, so beside a steep edge they take in its tail.", "The empty d shells of Sr and Ca are projected on for the shares, and not for the counts.", "The d shells of Sr and Ca are wide enough to take in part of the neighbours' states, so their weight at the Fermi level can be too high.", "These states are calculated without spin–orbit coupling, which would split Au 5d."], "caution": "Some of these results are doubtful; see the notes after them.", "structure": {"cell": {"a": 4.485, "b": 4.36, "c": 11.465}, "sites": [["Sr", "2a", 0, 0, 0], ["Ca", "2b", 0.5, 0, 0.2848], ["Au", "2b", 0.5, 0, 0.586], ["Zn", "2a", 0, 0, 0.7121]], "relaxed_in": "r²SCAN", "starting_structure": "a calculated one from the Alexandria database"}, "values": {"filled_shells": {"Au 5d": {"electrons_per_atom": 9.8, "centre_eV": -4.83, "lower_mark_eV": -5.3, "upper_mark_eV": -4.5}, "Zn 3d": {"electrons_per_atom": 10.0, "centre_eV": -7.5, "lower_mark_eV": -7.6, "upper_mark_eV": -7.4}}, "states_at_the_fermi_level_per_eV_per_atom": 0.61, "mean_states_per_eV_per_atom_in_ranges_from_the_fermi_level": {"−1.5 to 0 eV": 0.44, "−0.3 to 0 eV": 0.63, "0 to 0.3 eV": 0.69, "0 to 1.5 eV": 0.82}, "shares_at_the_fermi_level_percent": {"Sr 4d": 30, "Ca 3d": 22, "Au 5d": 2, "the rest": 47}, "states_at_the_fermi_level_per_eV_per_atom_of_its_element": {"Sr 4d": 0.72, "Ca 3d": 0.52, "Au 5d": 0.043, "Zn 3d": 0.005}}, "ground_state": {"method": "r²SCAN", "program": "our DFT code", "energy_above_hull_meV_per_atom": 33, "magnetic_order": "none"}, "notes_on_the_results": {"notes": ["Within 1.5 eV of the Fermi level the density of states, per eV and atom and averaged over about 0.1 eV, is highest (0.95) at +1.10 eV. Within 1.5 eV of the Fermi level it is lowest (0.29) at the lower end of that range.", "The rest of the states lies in shells that aren't named, such as most elements' outer s, or in no orbital, as between the atoms. At the Fermi level it is so large that the named shells are a poor description. Most metals' empty p shells aren't projected on, so their neighbours' counts and shares take in part of that weight."]}, "run_times": {"this_property": ["Our DFT code, r²SCAN single point with density of states, 2 runs (4 atoms, 648 k-points, 3,840-point k-mesh for the density of states): 24 to 28 s each on 16 vCPUs (AMD EPYC).", "Of these, the runs added for the analysis of the shells (methods run: r²SCAN) used 6.4 vCPU-minutes.", "Of these, the runs added for the analysis of the Fermi level (methods run: r²SCAN) used 7.5 vCPU-minutes.", "A calculation may also rest on runs that weren't added for it."]}}